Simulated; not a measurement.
{"formula": "MgPt3O6", "space_group": "Cmmm", "property": "point defect", "of": {"defect": "Cl on O's site", "site": ["O", "4j", 0, 0.1482, 0.5]}, "method": {"name": "HSE06 supercell at one k-point, with the atoms held where r²SCAN left them after a search in PBEsol, and corrected for its size", "program": "VASP 6.6.1, with our DFT code for the band gap and the permittivities, our DFT code for the step to the valence-band top, and pydefect 0.10.1 for the correction", "known_error": "Twenty donors' levels were 0.13 eV from measured ones on average, but the eight deeper than 0.1 eV were 0.3 off and the worst 1.2. Any check of this hybrid's levels against measurement, here or in the notes, used r²SCAN's step from the supercell's highest filled level to the valence-band top. None was repeated with the hybrid's own step, which is used here. That step is calculated in our DFT code, and is taken to be the same in VASP."}, "notes": ["Each charge's spin was chosen in PBEsol, at a k-point that splits degenerate levels, so a higher one may be the true one. Only the nearest neighbours are listed, so longer bonds may be left out."], "caution": "Some of these results are doubtful; see the notes after them.", "values": {"host_band_gap_eV": 1.33, "stable_charges": [1, 0], "further_charges_may_be_stable": true, "transition_levels": [{"charges": "+1/0", "above_valence_band_eV": null, "below_conduction_band_eV": null}]}, "structure": {"cell": {"a": 7.094, "b": 9.909, "c": 3.187}, "sites": [["Mg", "2a", 0, 0, 0], ["Pt", "2b", 0.5, 0, 0], ["Pt", "4f", 0.25, 0.25, 0.5], ["O", "4j", 0, 0.1482, 0.5], ["O", "8p", 0.2129, 0.3727, 0]], "relaxed_in": "r²SCAN", "starting_structure": "a calculated one from the Materials Project"}, "ground_state": {"method": "r²SCAN", "program": "our DFT code", "energy_above_hull_meV_per_atom": 0, "magnetic_order": "none"}, "notes_on_the_results": {"notes": ["Charges from +1 to −1 were calculated, in a supercell of 80 atoms whose images lie 9.5 Å apart. There, at one k-point, VASP relaxed ten defect structures with PBEsol, and then, with r²SCAN, the best at each charge that the defect held. A relaxation stops, often at its first step in the second functional, once it is predicted to gain under 4 meV more in the first or 8 meV in the second, and that gain is counted. One that runs out of steps may have up to 50 meV left. The size correction (after Kumagai and Oba) uses a static permittivity of 12.2 to 18.6 by axis. Of two sites it is on the one that is lowest at a charge of +1, by 0.51 eV in PBEsol. Its other charges were started only there, and on another site its levels may differ.", "VASP then ran HSE06 on three of the defect's structures and on the perfect cell, with the atoms held. Those are the states that were stable in r²SCAN or might become so, and the hybrid hasn't tested any other charge. The valence-band top is the perfect cell's highest level, moved by HSE06's own step from its k-point to the true top, and the gap of 1.3 eV is HSE06's by our DFT code. These values leave out spin–orbit coupling, which narrows the ground state's gap by 0.04 eV. The step from the perfect cell's highest filled level to the valence-band top is 0.78 eV, by two HSE06 runs in our DFT code on r²SCAN's structures: the perfect supercell at its one k-point, and the crystal's own cell on a k-mesh. Having only one k-point shifts that level, usually downwards through the exact exchange, and counting the step from it cancels that error.", "A carrier that is widely spread in r²SCAN isn't shown to be localised in the hybrid. In so small a cell its exchange with itself and the size correction then make its level too deep, so that isn't settled.", "A charge of −1 isn't counted, since its last carriers may belong to the host, and stay near the defect only in so small a cell. But it may be a real state of the defect.", "As the Fermi level rises through the gap, the defect's charge seems to go from +1 to 0, then −1. (+1/0) isn't settled, and came out 0.98 eV above the valence-band top and 0.35 eV below the conduction-band bottom. (0/−1) isn't settled, and came out 1.04 eV above the valence-band top and 0.30 eV below the conduction-band bottom.", "At a charge of +1, it has 2 Pt at 2.25 Å, 2 Mg at 2.45 Å and 4 O at 2.67 Å, where O had 2 Pt at 2.04 Å, 2 Mg at 2.17 Å and 4 O at 2.59 Å. At a charge of 0, with one unpaired electron and 35% of the atoms' spin on two Pt, it has 2 Pt at 2.23 Å, 2 Mg at 2.46 Å and 4 O at 2.67 Å, where O had 2 Pt at 2.04 Å, 2 Mg at 2.17 Å and 4 O at 2.59 Å. At a charge of −1, with two unpaired electrons and 45% of the atoms' spin on two Pt, it has 2 Pt at 2.24 Å, 2 Mg at 2.46 Å and 4 O at 2.69 Å, where O had 2 Pt at 2.04 Å, 2 Mg at 2.17 Å and 4 O at 2.59 Å.", "At a charge of −1, HSE06 leaves a force of 0.8 eV/Å, net of any in the perfect cell, on an atom, so that state might gain up to some tenths of an eV by relaxing.", "At a charge of −1 each of the search's usual starting structures that settled in PBEsol left the extra electrons in its conduction band, which lies too low, or just below it, in an orbital that reaches far from the defect. In the perfect supercell, the best of nine other k-points puts the lowest empty level 0.10 eV higher than the usual one does. So four distorted starting structures were relaxed again at that k-point, whose total energies can't be set against the usual one's. None gave a settled structure with those electrons localised below the usual k-point's conduction band. A DX centre isn't ruled out.", "The remaining notes are on the crystal's structure and ground state.", "In our tests on compounds of Rh, Ir, Pd, Pt or Au with oxygen or a halogen, so narrow a gap in r²SCAN was typically 45 to 65% narrower than HSE06's, which may itself be too wide."]}, "run_times": {"this_property": ["Our DFT code, r²SCAN single point (10 atoms, 105 k-points): 5 s on 4 vCPUs (Intel Xeon).", "Our DFT code, HSE06 single point with band energies (10 atoms, 150 k-points, bands at 5 k-points): 49 s on 16 vCPUs (Intel Xeon).", "Our DFT code, r²SCAN single point with band energies (10 atoms, 150 k-points, bands at 4 k-points): 10 s on 4 vCPUs (Intel Xeon).", "Our DFT code, r²SCAN DFPT Γ-point phonons, permittivity and Born charges with their ground state (10 atoms, 336 k-points, 1,344-point k-mesh for the field's response in a reduced basis): 13 min on 16 vCPUs (Intel Xeon).", "pydefect, finite-size charge corrections, 12 runs: 2 to 3 s each on 4 vCPUs (AMD EPYC), summing to 27 s.", "Its runs, timed or not, include those on the perfect crystal, and the semilocal search for the defect's structures."]}}